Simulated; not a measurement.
{"formula": "LaRh5P3", "space_group": "Cmcm", "property": "relaxed structure and formation energy", "method": {"name": "r²SCAN", "program": "dft", "known_error": "On compounds other than oxides and halides in our tests, it missed measured formation enthalpies by 0.06 eV per atom and volumes by 1.6% on average."}, "notes": ["A learned potential took the relaxation's first steps, and DFT finished it. No distortion of lower symmetry was looked for, except any that an order of spins or orbitals brings, so the crystal may be unstable against one.", "The hull is built from a list of measured and predicted phases of these elements, in the same method. Most of those were relaxed by a learned potential and then loosely by DFT, which in a few left the potential's cell as it was.", "In our tests the cohesive energies of 22 transition metals missed by 0.4 eV per atom on average, and a compound carries its elements' errors in proportion.", "The states at the Fermi level are averaged over about 0.1 eV.", "A label such as Rh1 counts that element's sites, in the structure's order.", "Our list of phases has no other structure of this formula, so none was compared."], "values": {"formation_energy_eV_per_atom": -0.98, "energy_above_hull_meV_per_atom": 76, "cohesive_energy_eV_per_atom": 5.57, "band_gap_eV": 0.0, "states_at_fermi_level_per_eV_per_atom": 0.45, "unenhanced_sommerfeld_coefficient_mJ_per_K2_per_mol_of_atoms": 1.06, "density_g_per_cm3": 8.69, "volume_Å3_per_atom": 15.85, "magnetic_order": "none", "dimensions_of_bonding": 3, "is_polar": false, "nearest_neighbours_Å": {"Rh–P": 2.2, "La–P": 3.22}, "neighbours": {"La": "7 P (4 at 3.22, 1 at 3.23 and 2 at 3.40 Å), 12 Rh at 3.32 to 3.70 Å and 2 La at 3.89 Å", "Rh1": "4 P at 2.42 Å, 6 Rh (2 at 2.68 and 4 at 2.69 Å) and 2 La at 3.56 Å", "Rh2": "4 P (1 at 2.20, 1 at 2.40 and 2 at 2.70 Å), 5 Rh (1 at 2.68, 2 at 2.76 and 2 at 2.86 Å) and 2 La at 3.32 Å [RhP₄ tetrahedron, uneven bonds, angles 92 to 128°]", "Rh3": "4 P (1 at 2.32, 1 at 2.38 and 2 at 2.45 Å), 5 Rh (1 at 2.67, 2 at 2.69 and 2 at 2.76 Å) and 3 La (2 at 3.49 and 1 at 3.70 Å)", "P1": "6 Rh (2 at 2.40 and 4 at 2.45 Å) and 3 La (1 at 3.23 and 2 at 3.40 Å)", "P2": "7 Rh at 2.20 to 2.70 Å and 2 La at 3.22 Å"}, "lowest_mixture_of_other_formulas": [{"formula": "La7Rh17P12", "space_group": "C2/m", "share_of_atoms": 0.571, "formation_energy_eV_per_atom": -1.214, "structure_is_by_analogy": true}, {"formula": "Rh2P", "space_group": "Fm-3m", "share_of_atoms": 0.429, "formation_energy_eV_per_atom": -0.844, "structure_is_from": "the Materials Project"}], "energy_above_that_mixture_meV_per_atom": 76}, "structure": {"cell": {"a": 3.893, "b": 12.03, "c": 12.186}, "sites": [["La", "4c", 0, 0.1525, 0.25], ["Rh", "4a", 0, 0, 0], ["Rh", "8f", 0, 0.2093, 0.576], ["Rh", "8f", 0, 0.4393, 0.1403], ["P", "4c", 0, 0.8841, 0.25], ["P", "8f", 0, 0.3892, 0.5436]], "relaxed_in": "r²SCAN", "before_relaxation": {"source": "a calculated one from the Alexandria database", "space_group": "Cmcm", "cell": {"a": 3.918, "b": 12.12, "c": 12.257}, "sites": [["La", "4c", 0, 0.1519, 0.25], ["Rh", "4a", 0, 0, 0], ["Rh", "8f", 0, 0.2098, 0.5762], ["Rh", "8f", 0, 0.4389, 0.1407], ["P", "4c", 0, 0.8844, 0.25], ["P", "8f", 0, 0.3896, 0.5441]]}}, "notes_on_the_results": {"notes": ["The formation energy is relative to double hcp La, fcc Rh and black P (measured enthalpies start from red P or else from white P, which lies higher).", "The relaxed crystal is itself among the listed phases, one built by analogy with a form of LaCo₅P₃.", "No lower state came from starting with parallel spins."]}, "run_times": {"relaxation_and_ground_state": ["The learned potential PET-MAD, first guess at the structure, which DFT may not use (18 atoms): 16 s on 4 vCPUs (AMD EPYC).", "r²SCAN single point, 2 runs (18 atoms): 42 s (108 k-points, light settings) and 2.0 min (40 k-points, spin-polarised) on 4 vCPUs (Intel Xeon).", "r²SCAN single point, 3 runs (18 atoms): from 18 s (324 k-points) to 46 s (108 k-points, spin-polarised, light settings) on 16 vCPUs, summing to 88 s.", "r²SCAN relaxation (18 atoms, 180 k-points, 7 steps): 88 s on 16 vCPUs (Intel Xeon).", "r²SCAN single point with band energies (18 atoms, 180 k-points, bands at 147 k-points): 35 s on 16 vCPUs (Intel Xeon).", "Together these used 68 vCPU-minutes."]}}